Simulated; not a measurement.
{"formula": "Pd3GaSn2", "space_group": "Cmcm", "property": "relaxed structure and formation energy", "method": {"name": "r²SCAN", "program": "dft", "known_error": "On alloys and other crystals with few anions or none in our tests, it missed measured formation enthalpies by 0.05 eV per atom and volumes by 1.5% on average. Its competing phases and elements may have used any of our builds. Put on one zero, their energies agreed within 0.13 meV per atom in nine of ten, but about one magnetic run in fifty ended in another state."}, "notes": ["A learned potential took the relaxation's first steps, and DFT finished it. No distortion of lower symmetry was looked for, except any that an order of spins or orbitals brings, so the crystal may be unstable against one.", "The values with spin–orbit coupling rest on a further run, with no atom moved. All the others leave it out.", "The hull is built from a list of measured and predicted phases of these elements, in the same method. Most of those were relaxed by a learned potential and then loosely by DFT, which in a few left the potential's cell as it was.", "In our tests the cohesive energies of 22 transition metals missed by 0.4 eV per atom on average, and a compound carries its elements' errors in proportion.", "The states at the Fermi level are averaged over about 0.1 eV.", "A label such as Pd1 counts that element's sites, in the structure's order.", "The formation energy is relative to fcc Pd (ferromagnetic in r²SCAN, unlike the real metal; the moments lower that metal by about 10 meV per Pd atom), α-Ga and grey Sn.", "Our list of phases has no other structure of this formula, so none was compared.", "r²SCAN puts grey tin, the reference for Sn, about 0.1 eV per atom too far below white tin, the metal (against the real difference in Mehl et al., arXiv:2010.07168). So a metal's formation energy can be about 0.1 eV too high for each Sn atom, as our fit to measured intermetallics also finds, with a wide scatter. That changes its energy above the hull only where elemental Sn is a competing phase."], "values": {"formation_energy_eV_per_atom": -0.502, "energy_above_hull_meV_per_atom": 53, "cohesive_energy_eV_per_atom": 4.11, "band_gap_eV": 0.0, "states_at_fermi_level_per_eV_per_atom": 0.34, "unenhanced_sommerfeld_coefficient_mJ_per_K2_per_mol_of_atoms": 0.81, "density_g_per_cm3": 9.23, "volume_Å3_per_atom": 18.79, "magnetic_order": "none", "formation_energy_with_spin_orbit_eV_per_atom": -0.496, "band_gap_with_spin_orbit_eV": 0.0, "states_at_fermi_level_with_spin_orbit_per_eV_per_atom": 0.35, "dimensions_of_bonding": 3, "is_polar": false, "nearest_neighbours_Å": {"Pd–Ga": 2.55, "Pd–Sn": 2.73}, "neighbours": {"Pd1": "2 Ga at 2.55 Å, 4 Sn at 2.73 Å and 2 Pd at 2.80 Å", "Pd2": "2 Ga at 2.55 Å, 4 Sn (2 at 2.75 and 2 at 2.76 Å) and 2 Pd at 2.80 Å", "Ga": "6 Pd at 2.55 Å [distorted trigonal prism]", "Sn": "6 Pd (2 at 2.73, 2 at 2.75 and 2 at 2.76 Å)"}, "shortest_distances_of_other_pairs_Å": {"Sn–Sn": 3.48, "Ga–Sn": 3.61, "Ga–Ga": 3.88}, "lowest_mixture_of_other_formulas": [{"formula": "PdSn", "space_group": "Pnma", "share_of_atoms": 0.667, "formation_energy_eV_per_atom": -0.503, "structure_is_from": "the Materials Project"}, {"formula": "PdGa", "space_group": "P2_13", "share_of_atoms": 0.333, "formation_energy_eV_per_atom": -0.656, "structure_is_from": "the Materials Project"}], "energy_above_that_mixture_meV_per_atom": 53}, "structure": {"cell": {"a": 11.612, "b": 6.94, "c": 5.596}, "sites": [["Pd", "4a", 0, 0, 0], ["Pd", "8e", 0.3576, 0, 0], ["Ga", "4c", 0, 0.3068, 0.25], ["Sn", "8g", 0.1773, 0.8368, 0.25]], "relaxed_in": "r²SCAN", "before_relaxation": {"source": "a calculated one from the Alexandria database", "space_group": "Cmcm", "cell": {"a": 11.641, "b": 7.058, "c": 5.634}, "sites": [["Pd", "4a", 0, 0, 0], ["Pd", "8e", 0.3576, 0, 0], ["Ga", "4c", 0, 0.3048, 0.25], ["Sn", "8g", 0.1772, 0.8346, 0.25]]}}, "notes_on_the_results": {"notes": ["No lower state came from starting with parallel spins."]}, "run_times": {"relaxation_and_ground_state": ["The learned potential PET-MAD, first guess at the structure, which DFT may not use (12 atoms): 19 s on 4 vCPUs (AMD EPYC).", "r²SCAN single point, 5 runs (12 atoms): from 15 s (160 k-points, light settings) to 39 s (360 k-points) on 4 vCPUs (Intel Xeon), summing to 2.1 min.", "r²SCAN relaxation, 2 runs (12 atoms): 13 s (360 k-points, 3 steps) and 14 s (160 k-points, 5 steps) on 16 vCPUs (Intel Xeon).", "r²SCAN single point with band energies (12 atoms, 192 k-points, bands at 185 k-points): 29 s on 16 vCPUs (Intel Xeon).", "r²SCAN single point with density of states (12 atoms, 90 k-points, 720-point k-mesh for the density of states): 17 s on 16 vCPUs (Intel Xeon).", "r²SCAN+SOC single point with density of states (12 atoms, 90 k-points, 720-point k-mesh for the density of states): 72 s on 16 vCPUs (Intel Xeon).", "Together these used 48 vCPU-minutes."]}}